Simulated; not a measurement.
{"formula": "CaLa2GeO6", "space_group": "R-3", "property": "refractive index and optical absorption", "method": {"name": "r²SCAN by independent particles, moved to HSE06's gap, without excitons, local fields, phonons or spin–orbit coupling", "program": "dft", "known_error": "In our tests on 54 crystals with direct gaps over 1.2 eV, it missed the refractive index measured below the gap by 3% on average, while Abbe numbers were about a quarter too high, and absorption near the edge was often only half the measured."}, "notes": ["r²SCAN misplaces the f levels of La, so the transitions from or to them are unreliable.", "The onsets share the error of HSE06's gap. In our tests on 19 crystals other than halides to which it gave over 6 eV, HSE06 missed the measured gap, mostly an edge of absorption, by 0.65 eV on average, and was usually too narrow.", "Coordinates of k are in the reciprocal axes of the conventional cell.", "The remaining notes are on the crystal's structure and ground state.", "The gap in r²SCAN is typically 20 to 30% too narrow, by our tests."], "values": {"refractive_index_at_long_wavelengths": 1.97, "electronic_permittivity": 3.88, "refractive_index_at_589_nm": 2.0, "refractive_index_at_589_nm_by_polarisation": {"across c": 2.02, "along c": 1.96}, "birefringence_at_long_wavelengths": 0.056, "birefringence_at_589_nm": 0.059, "abbe_number": 49, "onset_of_direct_absorption_at_1_per_μm_eV": 6.53, "onset_above_band_gap_eV": 0.26, "onset_of_direct_absorption_at_10_per_μm_eV": 6.74, "direct_absorption_at_589_nm_per_μm": 0, "efficiency_of_an_ideal_solar_cell_0.5_μm_thick_by_direct_absorption_percent": 0.0}, "structure": {"cell": {"a": 5.782, "c": 13.588}, "sites": [["Ca", "3a", 0, 0, 0], ["La", "6c", 0, 0, 0.2573], ["Ge", "3b", 0, 0, 0.5], ["O", "18f", 0.039, 0.4316, 0.2473]], "relaxed_in": "r²SCAN", "starting_structure": "a calculated one from the Alexandria database"}, "ground_state": {"method": "r²SCAN", "program": "dft", "energy_above_hull_meV_per_atom": 58, "magnetic_order": "none"}, "notes_on_the_results": {"notes": ["Every transition is moved up by 1.58 eV, which makes the least direct gap 6.51 eV, as in HSE06. The band gap in HSE06 is 6.28 eV, and without phonons nothing is absorbed between the two.", "The transition across r²SCAN's least direct gap, at the zone-boundary point k = (0.5, 0, 0.5), is weak: its Kane energy 2|p|²/m is 0.15 eV, as a mean over polarisations (0.18 across c and 0.09 along c). The first transition at that point whose mean Kane energy is 1 eV or more lies 2.09 eV higher.", "The polarisations' onsets lie close together: their spread, from where one reaches 1 per μm to where all do, is 0.05 eV.", "Up to 14 eV, the mean ε₂, smoothed by 0.1 eV, has peaks of 4.0 at 7.4 eV, 7.4 at 9.8 eV and 4.1 at 12.2 eV."]}, "run_times": {"this_property": ["HSE06 single point with band energies (10 atoms, 50 k-points, bands at 3 k-points): 16 s on 16 vCPUs (Intel Xeon).", "r²SCAN single point with independent-particle optics (10 atoms, 5×5×5 k-mesh, 100 bands, k·p interpolation between the k-points): 64 s on 4 vCPUs (Intel Xeon).", "r²SCAN single point with independent-particle optics (10 atoms, 5×5×5 k-mesh, 1 k-point for the optics, 48 empty bands): 20 s on 4 vCPUs (Intel Xeon).", "Together these used 9.9 vCPU-minutes."]}}